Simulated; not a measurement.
{"formula": "Y4SbPTe2", "space_group": "P2/m", "property": "plasma frequency and Fermi velocity", "method": {"name": "r²SCAN+rVV10", "program": "The DFT code and BoltzTraP2 26.3.1", "known_error": "In our tests on 28 metals, its plasma frequencies missed the measured ones by 13% in the median and were mostly too high, most of all in the magnets Fe and FeSn, at 1.7 and 2.6 times the measured."}, "notes": ["BoltzTraP2 interpolated the bands from 708 irreducible k-points. The sums over the Fermi surface are at 300 K, without spin–orbit coupling. The plasma frequency is Drude's, unscreened. All electrons are taken to have one mean free path λ, which isn't calculated. Correlations that make electrons heavier are left out."], "values": {"plasma_frequency_eV": 3.48, "rms_fermi_velocity_1e5_m_per_s": 5.63, "resistivity_times_mean_free_path_1e-16_ohm_m2": 24.2, "lowest_plasma_frequency_eV": 3.03, "highest_plasma_frequency_eV": 3.79, "resistivity_times_mean_free_path_along_best_axis_1e-16_ohm_m2": 20.5, "resistivity_times_mean_free_path_along_worst_axis_1e-16_ohm_m2": 31.6}, "structure": {"cell": {"a": 7.38, "b": 4.233, "c": 7.464, "beta": 108.95}, "sites": [["Y", "2m", 0.2768, 0, 0.7824], ["Y", "2n", 0.26, 0.5, 0.2271], ["Sb", "1a", 0, 0, 0], ["P", "1e", 0.5, 0.5, 0], ["Te", "1f", 0, 0.5, 0.5], ["Te", "1g", 0.5, 0, 0.5]], "relaxed_in": "r²SCAN+rVV10", "starting_structure": "a calculated one from the Alexandria database"}, "ground_state": {"method": "r²SCAN+rVV10", "program": "dft", "energy_above_hull_meV_per_atom": 29, "magnetic_order": "none"}, "notes_on_the_results": {"notes": ["The plasma frequency is 3.79 eV along b, 3.57 at 8° from a and 3.03 at 8° from the normal to the ab plane, with a root mean square of 3.48. On their own k-mesh, these sums have 0.40 states per eV and atom at the Fermi level.", "The resistivity times λ is 20.5 × 10⁻¹⁶ Ω m² along b, 23.0 at 7° from a and 31.6 at 7° from the normal to the ab plane, with a harmonic mean of 24.2."]}, "run_times": {"this_property": ["r²SCAN+rVV10 single point with band energies, 5 runs (8 atoms, 224 k-points): from 12 s (bands at 100 k-points) to 18 s (bands at 320 k-points) on 16 vCPUs (AMD EPYC), summing to 72 s.", "BoltzTraP2, band interpolation and Boltzmann transport, 3 runs (8 atoms, 4 bands): from 3 s (275 irreducible k-points) to 4 s (708 irreducible k-points) on 4 vCPUs, summing to 11 s.", "Together these used 20 vCPU-minutes."]}}